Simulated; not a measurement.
{"formula": "Sc4Co2Rh", "space_group": "R-3m", "property": "Bader charges", "method": {"name": "r²SCAN, with Bader's analysis of the density", "program": "our DFT code", "known_error": "In our tests on over 100 crystals, our DFT code's and VASP's mean charges of an element differed by 0.01 e in the median, and by about 0.3 e at most, in perchlorates, where our DFT code's match a calculation with all the electrons."}, "notes": ["Sites are numbered by element in the order of the structure's list, and are given only where an element's atoms differ by 0.05 e or more.", "A Bader charge is not an oxidation state: in a salt it's usually smaller, and in an alloy it also counts how the atoms share the space.", "Our own script averages the atoms' charges, and gives any maximum of the density on a bond between two like atoms of a non-metal or metalloid to those atoms.", "Electrons between the atoms, as in an electride, count as an atom's unless the density has a maximum there.", "The remaining notes are on the crystal's structure and ground state.", "r²SCAN puts the magnetic metals Cr, Fe and Co too low in energy beside many of their compounds, so one that has been made can seem unstable, most of all where that element is among its competing phases."], "caution": "The crystal's structure or ground state is in some doubt; see the notes after the results.", "values": {"mean_charges_e": {"Sc": 1.38, "Co": -1.86, "Rh": -1.8}, "charges_of_unlike_sites_e": {"Sc1": 1.33, "Sc2": 1.43}, "mean_basin_volumes_Å3": {"Sc": 12.1, "Co": 25.5, "Rh": 23.4}}, "structure": {"cell": {"a": 4.44, "c": 21.595}, "sites": [["Sc", "6c", 0, 0, 0.1274], ["Sc", "6c", 0, 0, 0.3789], ["Co", "6c", 0, 0, 0.2531], ["Rh", "3a", 0, 0, 0]], "relaxed_in": "r²SCAN", "starting_structure": "a calculated one from the Alexandria database"}, "ground_state": {"method": "r²SCAN", "program": "our DFT code", "energy_above_hull_meV_per_atom": 110, "magnetic_order": "antiferromagnetic"}, "notes_on_the_results": {"notes": ["The remaining notes are on the crystal's structure and ground state.", "Only some starts reach its moments, and DFT often gives such a metal moments that the real one lacks, so this one's may not be real.", "In its magnetic order, a distortion strains the crystal by up to 0.5%, which is averaged out in the structure that is given."]}, "run_times": {"this_property": ["Our DFT code, r²SCAN single point with Bader charges, 2 runs (14 atoms, 378 k-points, spin-polarised): 63 to 79 s each on 16 vCPUs (AMD EPYC)."]}}